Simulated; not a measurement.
{"formula": "BaTbMn2O6", "space_group": "P2_1/c", "property": "magnetic ground state among collinear orders", "method": {"name": "r²SCAN+U (U = 1.7 eV on Mn)", "program": "our DFT code", "known_error": "On oxides and halides with a U in our tests, it told rightly whether a magnet has a net moment or is an antiferromagnet in 158 of 184, missed measured ordered moments by 0.3 μB on average, and gave an order to 10 of 11 that really have none. Its competing phases and elements may have used any of our builds. Put on one zero, their energies agreed within 0.13 meV per atom in nine of ten, but about one magnetic run in fifty ended in another state."}, "notes": ["The moments are spins alone, and a site's is that within a sphere whose radius is about 0.4 of its atom's shortest bond.", "A label such as Mn2 counts that element's sites, in the structure's order.", "The polarisation is averaged over about 0.1 eV.", "Tb is calculated as trivalent, with its 4f electrons held in the core, so their moment and levels are left out. Its PAW file is pslibrary's, regenerated with an added f projector that was set by agreement with VASP."], "caution": "Some of these results are doubtful; see the notes after them.", "values": {"magnetic_order_without_4f_moments": "ferromagnetic", "kind_of_order_is_decided_in_this_method": true, "net_moment_without_4f_moments_μB_per_formula_unit": 7.0, "magnetisation_without_4f_moments_T": 0.7, "site_moments_without_4f_moments_μB": {"Mn2": 3.11, "Mn1": 3.11, "O3": -0.05, "O5": -0.03, "O4": -0.03, "O6": -0.07}, "spin_polarisation_at_fermi_level_percent_without_4f_moments": 100, "whole_band_gap_of_the_insulating_spin_eV": 3.34, "list_of_orders": [{"order": "parallel spins", "energy_meV_per_magnetic_atom": 0}, {"order": "spins opposed in none of the Mn1–Mn2 pairs at 3.74 Å, none at 3.86 Å, none of the Mn2–Mn2 pairs at 3.87 Å and all of the Mn1–Mn2 pairs at 3.98 Å", "energy_meV_per_magnetic_atom": 21}, {"order": "spins opposed in all of the Mn1–Mn2 pairs at 3.74 Å, none at 3.86 Å, none of the Mn2–Mn2 pairs at 3.87 Å and none of the Mn1–Mn2 pairs at 3.98 Å", "energy_meV_per_magnetic_atom": 36}, {"order": "spins opposed in all of the Mn1–Mn2 pairs at 3.74 Å, all at 3.86 Å, all of the Mn2–Mn2 pairs at 3.87 Å and all of the Mn1–Mn2 pairs at 3.98 Å", "energy_meV_per_magnetic_atom": 337}]}, "structure": {"cell": {"a": 7.714, "b": 10.994, "c": 5.489, "beta": 90.41}, "sites": [["Ba", "4e", 0.0056, 0.1237, 0.2468], ["Tb", "4e", 0.4923, 0.6177, 0.236], ["Mn", "4e", 0.2574, 0.6244, 0.7522], ["Mn", "4e", 0.2583, 0.1256, 0.7458], ["O", "4e", 0.0001, 0.1343, 0.7558], ["O", "4e", 0.2461, 0.5149, 0.0285], ["O", "4e", 0.2794, 0.0131, 0.0235], ["O", "4e", 0.2944, 0.2394, 0.4626], ["O", "4e", 0.2971, 0.7349, 0.484], ["O", "4e", 0.4998, 0.5975, 0.7978]], "relaxed_in": "r²SCAN+U (U = 1.7 eV on Mn)", "starting_structure": "a calculated one from the Materials Project"}, "ground_state": {"method": "r²SCAN+U", "program": "our DFT code", "energy_above_hull_meV_per_atom": 51}, "notes_on_the_results": {"notes": ["By their coarse meshes of k-points, the list's energies can be several meV off.", "The crystal's relaxation began in space group P-1 with 40 atoms in the primitive cell, and ended within 0.03 Å of the higher symmetry of space group P2_1/c.", "The pairs that O bridges at over 140° are Mn–O–Mn at 3.74 to 3.98 Å (156 to 174°).", "This is the lowest state found from 18 collinear starts. The list's distances and energies, per Mn, are from rougher runs with fewer k-points, on the structure relaxed from parallel spins. With the two compared states relaxed and with the full k-points, the best other state of short period (spins opposed in all of the Mn1–Mn2 pairs at 3.74 Å, none at 3.86 Å, none of Mn2–Mn2 at 3.87 Å and all of Mn1–Mn2 at 3.98 Å) lies 16.9 meV per Mn higher. An order that turns over less often, as with two layers up and two down, or unevenly, as with one spin in four, lies closer to parallel spins, at +8.8 meV per Mn with the full k-points, but isn't counted as the best other state. The gap depends on the magnetic order: on the k-points of the final runs in r²SCAN+U, an order with opposed spins at +16.9 meV per Mn has a gap of about 0.4 eV, where the given order has none. The list leaves out further states, from +38 up.", "The best other state, which lay at +38 meV per Mn in the rougher runs, has relaxed into a structure that differs from the ground state's by a strain of up to 1.5% and shifts of up to 0.11 Å. A start with parallel spins that is relaxed from there reaches no clearly lower form.", "The electrons with a U may settle in several states, and this is the lowest that a search found in this cell.", "It is a half-metal, with its gap in the minority spin.", "The crystal comes out as a metal with its U, which suits insulators: a U favours moments, and an order of charges or orbitals that would open a gap can be missed."]}}